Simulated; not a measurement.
{"formula": "BTe", "space_group": "R-3m", "property": "electronic permittivity and Born charges", "method": {"name": "HSE06 perturbation theory, with the ions held, on the structure from r²SCAN+rVV10", "program": "dft", "known_error": "In our tests of HSE06 on 19 crystals without moments, the electronic permittivity was typically 2% from the measured one, and at worst 35% too low."}, "notes": ["The indices and the reflectance, at normal incidence, hold well below the gap and above the vibrations, and the polarisability is by Clausius and Mossotti's relation. A single permittivity is a mean over directions, and the single index and the reflectance follow from the mean electronic permittivity. The principal indices are listed lowest first, and the birefringence is their spread.", "Tensors have x along a and y in the plane of a and b, and a Born tensor is that of the atom at its site's listed position, with a row for each direction of the field.", "The structure's stability wasn't tested in HSE06.", "The values leave out spin–orbit coupling.", "The remaining notes are on the crystal's structure and ground state.", "The gap in r²SCAN+rVV10 is typically 20 to 30% too narrow, by our tests.", "With spin–orbit coupling a gap in r²SCAN+rVV10 is usually too narrow, so it needn't be nearer the real one than the gap without."], "structure": {"cell": {"a": 3.572, "c": 22.511}, "sites": [["B", "6c", 0, 0, 0.0372], ["Te", "6c", 0, 0, 0.2507]], "relaxed_in": "r²SCAN+rVV10", "starting_structure": "a guess, made by putting other elements into a known structure and scaling its cell"}, "values": {"electronic_permittivity": 8.46, "refractive_index": 2.91, "principal_refractive_indices": [2.324, 3.161, 3.161], "birefringence": 0.837, "reflectance_below_the_gap": 0.238, "electronic_polarisability_Å3_per_formula_unit": 7.06, "electronic_permittivity_tensor": [[9.99, 0, 0], [0, 9.99, 0], [0, 0, 5.4]], "born_charges_e": [{"site": "B", "mean": 0.37, "tensor": [[0.58, 0, 0], [0, 0.58, 0], [0, 0, -0.06]]}, {"site": "Te", "mean": -0.37, "tensor": [[-0.58, 0, 0], [0, -0.58, 0], [0, 0, 0.06]]}]}, "ground_state": {"method": "r²SCAN+rVV10", "program": "dft", "energy_above_hull_meV_per_atom": 130, "magnetic_order": "none"}, "notes_on_the_results": {"notes": ["The field's first k-mesh was too coarse, so HSE06's response is from a finer one."]}, "run_times": {"this_property": ["HSE06 single point (4 atoms, 64 k-points): 7 s on 16 vCPUs (Intel Xeon).", "HSE06 DFPT permittivity and Born charges with their ground state, 2 runs (4 atoms): 3.2 min (64 k-points) and 16 min (256 k-points, 864-point k-mesh for the field's response in a reduced basis, 1,176-point k-mesh for the sum of the electric susceptibility, 48-point k-mesh for the exact exchange in that response) on 16 vCPUs (Intel Xeon).", "Together these used 5.2 vCPU-hours."]}}